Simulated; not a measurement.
{"formula": "Ba2MnIr3O12", "space_group": "R-3m", "property": "relaxed structure and formation energy", "method": {"name": "r²SCAN", "program": "Our DFT code, and our DFT code for spin–orbit coupling, in r²SCAN's locally collinear form", "known_error": "On oxides and halides in our tests, it missed measured formation enthalpies by 0.07 eV per atom and volumes by 1% on average. Its competing phases and elements may have used one too. Put on one zero, their energies agreed within 0.13 meV per atom in nine of ten, but about one magnetic run in fifty ended in another state."}, "notes": ["A learned potential took the relaxation's first steps, and DFT finished it. No distortion of lower symmetry was looked for, except any that an order of spins or orbitals brings, so the crystal may be unstable against one.", "The hull is built from a list of measured and predicted phases of these elements, in the same method. Most of those were relaxed by a learned potential and then loosely by DFT, which in a few left the potential's cell as it was.", "In our tests the cohesive energies of 22 transition metals missed by 0.4 eV per atom on average, and a compound carries its elements' errors in proportion.", "The states at the Fermi level are averaged over about 0.1 eV.", "A label such as O1 counts that element's sites, in the structure's order.", "Our list of phases has no other structure of this formula, so none was compared.", "Without a U, r²SCAN can turn an insulating oxide or halide with moments into a metal.", "The magnetic orders were compared without spin–orbit coupling, which is strong on Ir, and can change which is lowest.", "r²SCAN can give a metal moments that are too large, or that the real one lacks, and can choose the wrong order."], "caution": "Some of these results are doubtful; see the notes after them.", "values": {"formation_energy_eV_per_atom": -1.558, "energy_above_hull_meV_per_atom": 53, "cohesive_energy_eV_per_atom": 5.05, "band_gap_eV": 0.0, "states_at_fermi_level_per_eV_per_atom": 0.29, "unenhanced_sommerfeld_coefficient_mJ_per_K2_per_mol_of_atoms": 0.68, "density_g_per_cm3": 7.51, "volume_Å3_per_atom": 13.49, "magnetic_order": "ferrimagnetic", "kind_of_order_is_decided_in_this_method": true, "net_moment_μB_per_formula_unit": 2.0, "formation_energy_with_spin_orbit_eV_per_atom": -1.578, "band_gap_with_spin_orbit_eV": 0.0, "states_at_fermi_level_with_spin_orbit_per_eV_per_atom": 0.22, "dimensions_of_bonding": 3, "is_polar": false, "nearest_neighbours_Å": {"Mn–O": 1.85, "Ir–O": 1.89, "Ba–O": 2.83}, "neighbours": {"Ba": "9 O (3 at 2.83, 3 at 3.04 and 3 at 3.10 Å) [6 more O at 3.62 Å]", "Mn": "6 O at 1.85 Å [MnO₆ octahedron, angles 86 to 94°]", "Ir": "6 O (2 at 1.89 and 4 at 1.95 Å) [IrO₆ octahedron, angles 82 to 98°]", "O1": "1 Mn at 1.85 Å, 1 Ir at 1.89 Å (Mn–O–Ir 137°) and 1 Ba at 2.83 Å", "O2": "2 Ir at 1.95 Å (129° apart) and 2 Ba at 3.04 and 3.10 Å"}, "shortest_distances_of_other_pairs_Å": {"Mn–Ir": 3.48, "Ir–Ir": 3.52, "Ba–Ir": 3.75}, "lowest_mixture_of_other_formulas": [{"formula": "Ba2Ir7O18", "space_group": "P-1", "share_of_atoms": 0.562, "formation_energy_eV_per_atom": -1.274, "structure_is_by_analogy": true}, {"formula": "BaMnO4", "space_group": "Pnma", "share_of_atoms": 0.333, "formation_energy_eV_per_atom": -2.207, "structure_is_from": "the Materials Project"}, {"formula": "Ba4Ir6O19", "space_group": "I23", "share_of_atoms": 0.101, "formation_energy_eV_per_atom": -1.574, "structure_is_by_analogy": true}, {"formula": "O2", "space_group": "C2/m", "share_of_atoms": 0.004, "formation_energy_eV_per_atom": -0.028, "structure_is_from": "the Materials Project"}], "energy_above_that_mixture_meV_per_atom": 53}, "structure": {"cell": {"a": 7.043, "c": 16.964}, "sites": [["Ba", "6c", 0, 0, 0.3524], ["Mn", "3a", 0, 0, 0], ["Ir", "9d", 0.5, 0, 0.5], ["O", "18h", 0.1281, 0.8719, 0.9414], ["O", "18h", 0.1334, 0.8666, 0.2014]], "relaxed_in": "r²SCAN", "before_relaxation": {"source": "a calculated one from the Alexandria database", "space_group": "R-3m", "cell": {"a": 7.151, "c": 17.078}, "sites": [["Ba", "6c", 0, 0, 0.3724], ["Mn", "3a", 0, 0, 0], ["Ir", "9d", 0.5, 0, 0.5], ["O", "18h", 0.136, 0.864, 0.9443], ["O", "18h", 0.1376, 0.8624, 0.1913]]}}, "notes_on_the_results": {"notes": ["The values with spin–orbit coupling rest on a further run, with no atom moved and the spins started along c. All the others leave it out. In our tests on six compounds, our DFT code and VASP differed by 0.01 eV per atom on average in the coupling's effect on the formation energy. The states vary steeply with energy near the Fermi level, so their average can be far from the density at that level itself.", "Through its 9 O, Ba shares faces with 3 Ir, edges with 3 Ba, and corners with 3 Mn and 6 Ir. Through its 6 O, Mn shares corners with 6 Ba and 6 Ir. Through its 6 O, Ir shares faces with 2 Ba, and corners with 4 Ba, 2 Mn and 4 Ir (Ir–O–Ir 129°).", "The formation energy is relative to bcc Ba, antiferromagnetic δ-Mn (lower in r²SCAN than its usual form), fcc Ir and O₂ molecules.", "The Mn ions lie on a symmetry axis and, by a rough count from the net moment, may have their d level partly filled. Uniform strains that split it led to no clearly lower state, but no run started from a Jahn–Teller distortion that alternates from ion to ion. So r²SCAN could have missed a gap that needs such a distortion, or an order of the orbitals or charges.", "With the coupling, single spins ended up to 30° from their starting order and axis, so its changes include that.", "With spin–orbit coupling, Ir's spin density can point many ways within each atom, and r²SCAN has no unique form for that. The run with it takes the locally collinear form, which follows the spin's direction at each point. The gap and Ir's spin can depend strongly on that choice, and on the code. The projected form, which is our DFT code's default and takes only the spin along one axis, tends to give narrower gaps, and the multicollinear form wider ones. None is known to be the most accurate. We haven't tested this form's energies or densities of states against another code."]}, "run_times": {"relaxation_and_ground_state": ["The learned potential PET-OMat, first guess at the structure, which DFT may not use (18 atoms): 9 s on 4 vCPUs (AMD EPYC).", "Our DFT code, r²SCAN single point, 8 runs (18 atoms): from 16 s (5×5×5 k-mesh, light settings) to 29 s (98 k-points, spin-polarised, light settings) on 4 vCPUs, summing to 3.0 min.", "Our DFT code, r²SCAN single point, 19 runs (spin-polarised): from 9 s (18 atoms, 5×5×5 k-mesh, light settings) to 2.5 min (36 atoms, 256 k-points) on 16 vCPUs (AMD EPYC), summing to 11 min.", "Our DFT code, r²SCAN relaxation (18 atoms, 196 k-points, spin-polarised, 8 steps): 3.7 min on 16 vCPUs (AMD EPYC).", "Our DFT code, r²SCAN relaxation, 2 runs (36 atoms, spin-polarised, 7 steps): 86 s (90 k-points) and 2.6 min (81 k-points) on 16 vCPUs (AMD EPYC).", "Our DFT code, r²SCAN single point with band energies, 4 runs (18 atoms, 8×8×8 k-mesh, spin-polarised): from 19 s (bands at 15 k-points) to 40 s (bands at 363 k-points) on 16 vCPUs (AMD EPYC), summing to 1.9 min.", "Our DFT code, r²SCAN single point (18 atoms, 80 k-points, with the density of states on a finer mesh, spin-polarised): 2.2 min on 4 vCPUs (Intel Xeon).", "Our DFT code, r²SCAN+SOC single point (18 atoms, 80 k-points, with the density of states on a finer mesh): 4.0 min on 4 vCPUs (Intel Xeon).", "Together these used 6.0 vCPU-hours."]}}